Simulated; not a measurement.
{"formula": "Pb3ZrTi2O9", "space_group": "Cm", "property": "orbital make-up of the electronic states", "method": {"name": "r²SCAN, with Löwdin's projections of the states", "program": "our DFT code", "known_error": "In our tests on 61 crystals, our DFT code and VASP agreed within 0.05 eV on a centre and 1 point on a share nine times in ten, but another choice of orbitals often changes a share by 10 to 60% of itself, and typically moves a centre by 0.1 eV, or by 0.3 for an early metal's d and 0.7 for a metal's p."}, "notes": ["Our DFT code projects the states on free atoms' orbitals, made orthogonal by Löwdin's method, and our own script averages over energy, so counts and shares are approximate.", "A shell's centre is the mean energy of the middle 80% of its filled states, over all its element's atoms, and its marks are the means around their 10% and 90% points. Its count includes its share of the bonds, so a formally empty shell has one too.", "What a shell has below the lowest energy that is counted, as in the 2s bands of N, O and F, is left out, so its count can be short.", "Energies are from the valence-band top, and states are counted down to −12 eV, or −17 for Pb 6s. A shell may have gaps between its marks, so its centre is a mean and needn't be a level. Weight in a distant band can pull a mark far out, and the centre too.", "The shares of the highest filled and the lowest empty state are means over any states that are degenerate with them. Those within 0.3 eV can differ, since a flatter band nearby can outweigh that state.", "The rest of the states lies in shells that aren't named, such as most elements' outer s, or in no orbital, as between the atoms. Most metals' empty p shells aren't projected on, so their neighbours' counts and shares take in part of that weight.", "These states are calculated without spin–orbit coupling, which would split Pb 6p.", "The remaining notes are on the crystal's structure and ground state.", "The gap in r²SCAN is typically 20 to 30% too narrow, by our tests."], "structure": {"cell": {"a": 10.276, "b": 5.604, "c": 7.035, "beta": 94.12}, "sites": [["Pb", "2a", 0, 0, 0], ["Pb", "2a", 0.3231, 0, 0.6337], ["Pb", "2a", 0.6577, 0, 0.3081], ["Zr", "2a", 0.6818, 0, 0.8039], ["Ti", "2a", 0.0066, 0, 0.4733], ["Ti", "2a", 0.3522, 0, 0.1323], ["O", "2a", 0.2168, 0, 0.275], ["O", "2a", 0.5385, 0, 0.9697], ["O", "2a", 0.8699, 0, 0.6121], ["O", "4b", 0.1232, 0.2377, 0.6052], ["O", "4b", 0.2997, 0.2449, 0.9496], ["O", "4b", 0.4615, 0.2527, 0.2828]], "relaxed_in": "r²SCAN", "starting_structure": "a calculated one from the Alexandria database"}, "values": {"filled_shells": {"Pb 6s": {"electrons_per_atom": 1.8, "centre_eV": -5.63, "lower_mark_eV": -7.4, "upper_mark_eV": -0.9}, "Pb 6p": {"electrons_per_atom": 0.9, "centre_eV": -3.37, "lower_mark_eV": -4.7, "upper_mark_eV": -1.3}, "Zr 4d": {"electrons_per_atom": 1.8, "centre_eV": -3.64, "lower_mark_eV": -5.8, "upper_mark_eV": -1.7}, "Ti 3d": {"electrons_per_atom": 2.0, "centre_eV": -3.46, "lower_mark_eV": -5.1, "upper_mark_eV": -1.8}, "O 2p": {"electrons_per_atom": 4.9, "centre_eV": -2.65, "lower_mark_eV": -4.7, "upper_mark_eV": -1.1}}, "shares_within_0.3_eV_of_the_valence_band_top_percent": {"O 2p": 68, "Pb 6s": 24, "Pb 6p": 5, "Ti 3d": 1, "the rest": 1}, "shares_within_0.3_eV_of_the_conduction_band_bottom_percent": {"Ti 3d": 83, "Zr 4d": 8, "O 2p": 4, "Pb 6p": 4, "the rest": 1}, "shares_of_the_highest_filled_state_percent": {"O 2p": 70, "Pb 6s": 25, "Pb 6p": 4, "the rest": 1}, "shares_of_the_lowest_empty_state_percent": {"Ti 3d": 84, "Zr 4d": 12, "Pb 6p": 2, "O 2p": 1, "the rest": 1}}, "ground_state": {"method": "r²SCAN", "program": "our DFT code", "energy_above_hull_meV_per_atom": 20, "magnetic_order": "none"}, "run_times": {"this_property": ["Our DFT code, r²SCAN single point with density of states (15 atoms, 100 k-points, 968-point k-mesh for the density of states): 54 s on 16 vCPUs (AMD EPYC)."]}}